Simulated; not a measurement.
{"formula": "BaYb2CuO5", "space_group": "Pnma", "property": "the electronic and static permittivities, Born charges and optical vibrations at Γ", "method": {"name": "the dielectric response, starting from the crystal as relaxed in PBE0", "program": "Our DFT code for the ground state", "in_general": "Perturbation theory gives the electronic permittivity and, except in most magnets, the Born charges. Where it can't take the ground state's functional, another stands in. Harmonic vibrations give the ions' part. Against measurements, r²SCAN's electronic permittivity was typically 5% off (HSE06's 2%), at worst 31% high or 66% low, and the top frequency 3%. Across 120 crystals, r²SCAN's static permittivity was typically 4% off below 20, and 21% above. Our DFT code gives the electrons' response and force constants. A repeat uses VASP. Our own scripts take slopes where runs give only forces or Berry phases, impose symmetry and sum rules, find the modes, and apply Gonze and Lee's formulas."}, "structure": {"cell": {"a": 12.038, "b": 5.602, "c": 7.085}, "sites": [["Ba", "4c", 0.0961, 0.25, 0.0693], ["Yb", "4c", 0.2126, 0.25, 0.6155], ["Yb", "4c", 0.4265, 0.25, 0.8962], ["Cu", "4c", 0.34, 0.25, 0.2843], ["O", "4c", 0.3999, 0.25, 0.5836], ["O", "8d", 0.0685, 0.5053, 0.6612], ["O", "8d", 0.2282, 0.0031, 0.3573]], "relaxed_in": "PBE0", "starting_structure": "a measured one from the Crystallography Open Database"}, "values": {"electronic_permittivity": null, "static_permittivity": null, "refractive_index": null, "birefringence": null, "lowest_optical_vibration_at_Γ_in_cm⁻¹": null, "highest_vibration_at_Γ_without_the_longitudinal_shift_in_cm⁻¹": null, "highest_vibration_at_Γ_with_the_longitudinal_shift_in_cm⁻¹": null}, "notes_on_the_results": {"notes": ["Permittivity: no result. Its electrons found their state only from a start with a U, so the response's own runs could settle in another."]}}